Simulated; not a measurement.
{"formula": "K2PbUBr8", "space_group": "P2/m", "property": "magnetic ground state among collinear orders", "method": {"name": "r²SCAN+U (U = 1 eV on uranium)", "program": "dft", "known_error": "On oxides and halides of Ce and uranium we have tested it on only two measured magnets, which are too few to give its error."}, "notes": ["The moments are spins alone, and a site's is that within a sphere whose radius is about 0.4 of its atom's shortest bond.", "The values with spin–orbit coupling rest on a further run, with no atom moved and the spins started along c. All the others leave it out. A small change in an actinide's spin doesn't show that the coupling matters little.", "The moments on uranium are the spins alone, without the orbital moment, which opposes the spin and is usually as large or larger. The real moments on uranium, and their order, may be quite different, or they may vanish.", "In our tests on UO₂, CeO₂ and CeF₃, the gap in r²SCAN+U was about 1 to 3 eV too narrow (against the measured gaps in Chen and Kaltsoyannis, J. Phys. Chem. C 126, 11426, 2022; Lukens et al., Chemical Science, 2023; and Itoh et al., Journal of Luminescence, 2009)."], "caution": "Some of these results are doubtful; see the notes after them.", "values": {"magnetic_order": "ferromagnetic", "kind_of_order_is_decided_in_this_method": false, "net_moment_μB_per_formula_unit": 2.0, "magnetisation_T": 0.049, "site_moments_μB": {"U": 1.94}, "with_spin_orbit": {"sizes_of_spin_moments_μB": {"U": 1.82}, "net_spin_moment_μB_per_formula_unit": 1.89}, "without_it_on_the_same_k_points": {"sizes_of_spin_moments_μB": {"U": 1.94}, "net_spin_moment_μB_per_formula_unit": 2.0}}, "structure": {"cell": {"a": 6.834, "b": 9.098, "c": 7.667, "beta": 91.7}, "sites": [["K", "2i", 0, 0.2481, 0], ["Pb", "1g", 0.5, 0, 0.5], ["U", "1h", 0.5, 0.5, 0.5], ["Br", "2m", 0.2535, 0, 0.1839], ["Br", "2n", 0.2754, 0.5, 0.1901], ["Br", "4o", 0.2666, 0.2751, 0.6324]], "relaxed_in": "r²SCAN+U (U = 1 eV on uranium)", "starting_structure": "a calculated one from the Alexandria database"}, "ground_state": {"method": "r²SCAN+U", "program": "dft", "energy_above_hull_meV_per_atom": 64}, "notes_on_the_results": {"notes": ["The lowest orders that were compared lie within 1 meV per magnetic atom of each other, so in this method the crystal would order only below about 10 K, if at all, unless other pairs of spins couple more strongly.", "The magnetic order is undecided, since the lowest states are too close to rank with confidence. One of them has opposed spins and no net moment, and the values are for another.", "This is the lowest state found from nine collinear starts. With the full k-points, and relaxed only where that promised a gain, the best other state, in which the share of U–U pairs that are opposed is all at 6.83 Å, none at 7.67 Å and none at 9.10 Å, lies within 0.1 meV per U of it.", "The electrons with a U may settle in several states, and this is the lowest that a search found in this cell."]}}